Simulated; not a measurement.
{"formula": "InP", "space_group": "F-43m", "property": "point defect", "of": {"defect": "P vacancy"}, "method": {"name": "HSE06 supercell at one k-point, with the atoms relaxed from where r²SCAN+rVV10 left them after a search in PBEsol, and corrected for its size, with r²SCAN+rVV10's changes of energy in a larger supercell of 128 atoms", "program": "VASP 6.6.1, with our DFT code for the band gap and the permittivities, our DFT code for the step to the valence-band top, and pydefect 0.10.1 for the correction", "known_error": "Seven anion vacancies' levels were 0.5 eV from measured ones on average; those tests had no larger supercell and no relaxation in the hybrid. Any check of this hybrid's levels against measurement, here or in the notes, used r²SCAN's step from the supercell's highest filled level to the valence-band top. None was repeated with the hybrid's own step, which is used here. That step is calculated in our DFT code, and is taken to be the same in VASP."}, "notes": ["Charges from +3 to −3 were calculated, in a supercell of 54 atoms whose images lie 12.5 Å apart. There, at one mean-value k-point, away from Γ, VASP relaxed 18 defect structures with PBEsol, and then, with r²SCAN+rVV10, the best at each charge that the defect held. A relaxation stops, often at its first step in the second functional, once it is predicted to gain under 4 meV more in the first or 8 meV in the second, and that gain is counted. One that runs out of steps may have up to 50 meV left. The size correction (after Kumagai and Oba) uses a static permittivity of 12.5."], "caution": "The crystal's structure or ground state is in some doubt; see the notes after the results.", "values": {"host_band_gap_eV": 1.42, "stable_charges": [1, -1], "further_charges_may_be_stable": true, "transition_levels": [{"charges": "+1/-1", "above_valence_band_eV": 1.06, "below_conduction_band_eV": 0.35}]}, "structure": {"cell": {"a": 5.886}, "sites": [["In", "4a", 0, 0, 0], ["P", "4c", 0.25, 0.25, 0.25]], "relaxed_in": "r²SCAN+rVV10", "starting_structure": "a measured one from the Crystallography Open Database"}, "ground_state": {"method": "r²SCAN+rVV10", "program": "our DFT code", "energy_above_hull_meV_per_atom": 0, "magnetic_order": "none"}, "notes_on_the_results": {"notes": ["VASP then relaxed the perfect cell and five of the defect's structures in HSE06, on the same lattice but without dispersion forces. The perfect cell's atoms hardly moved. The valence-band top is the perfect cell's highest level, moved by HSE06's own step from its k-point to the true top, and the gap of 1.4 eV is HSE06's by our DFT code. The step from the perfect cell's highest filled level to the valence-band top is 0.14 eV, by two HSE06 runs in our DFT code on r²SCAN+rVV10's structures: the perfect supercell at its one k-point, and the crystal's own cell on a k-mesh. Having only one k-point shifts that level, usually downwards through the exact exchange, and counting the step from it cancels that error.", "With r²SCAN+rVV10, VASP also relaxed the states that are stable or nearly so in a larger supercell, of 128 atoms whose images lie 16.6 Å apart, and corrected them likewise. That changed their energies by +0.07 eV at +1, +0.09 eV at 0, −0.06 eV at −1 and +0.05 eV at −2. HSE06 wasn't run in that cell, and its energies at those charges are given the same changes.", "As the Fermi level rises through the gap, the defect's charge goes from +1 to −1. (+1/−1) lies 1.06 eV above the valence-band top and 0.35 eV below the conduction-band bottom. It takes more than one electron at once, but there the charge 0 lies 0.09 eV higher, so near that a negative U isn't shown.", "Counting from the valence-band top, the study from r²SCAN+rVV10's energies, in the same gap, has (+1/−1) at 0.95 eV.", "At a charge of +1, its 4 nearest In (at first 2.55 Å away) move by up to 0.4 Å outwards and 0.3 Å inwards. At a charge of −1, its 4 nearest In (at first 2.55 Å away) move about 0.3 Å inwards.", "At a charge of −3 it can rearrange, but the best such structure that was found misses being stable by 0.80 eV where it comes nearest: its 4 nearest In (at first 2.55 Å away) move about 0.5 Å inwards.", "The defect's own relaxation in HSE06 gained 0.01 eV at +1, 0.01 eV at 0, 0.01 eV at −1, 0.01 eV at −2 and 0.01 eV at −3.", "The following capture's numbers are only for information, and aren't settled, since one of its two states isn't counted as stable. At a charge of −1 the defect can capture a hole from the valence-band top, which frees 0.98 eV. The atoms then move, by 9.6 amu^½ Å in mass-weighted distance, and give 0.48 eV to phonons, so the emission peaks at 0.50 eV. Of that relaxation, 0.04 eV is the correction for the cell's size, mostly for the ions' polarisation beyond it. The motion and its forces are only those within the cell. By the forces that set off that motion, the phonons' mean energy is 14 meV, and so the Huang–Rhys factor is 34. That makes the band 0.19 eV wide at half its height in the cold, and 0.37 eV at 300 K. The two states' parabolas cross 0.13 eV up, which is the classical barrier to capture without light. Any error in HSE06's gap passes into these energies. This capture is at the level (0/−1), 0.98 eV above the valence-band top and 0.44 eV below the conduction-band bottom. That isn't among the levels above, since the state at a charge of 0 misses being stable by 0.09 eV where it comes nearest. In that state, with one unpaired electron and 56% of the atoms' spin on two In, its 4 nearest In (at first 2.55 Å away) move by up to 0.1 Å outwards and 0.4 Å inwards.", "The remaining notes are on the crystal's structure and ground state.", "At its size, the gap in r²SCAN+rVV10 is typically 20 to 40% too narrow, by our tests, and can be under half the real one."]}, "run_times": {"this_property": ["Our DFT code, r²SCAN single point, 2 runs (2 atoms): 2 s (6×6×6 k-mesh) and 3 s (9×9×9 k-mesh) on 4 vCPUs (Intel Xeon).", "Our DFT code, r²SCAN single point with band energies, 3 runs (2 atoms): from 4 s (7×7×7 k-mesh, bands at 4 k-points) to 7 s (6×6×6 k-mesh, bands at 45 k-points) on 4 vCPUs, summing to 17 s.", "Our DFT code, HSE06 single point with band energies (2 atoms, 7×7×7 k-mesh, bands at 2 k-points): 11 s on 16 vCPUs (AMD EPYC).", "Our DFT code, r²SCAN DFPT Γ-point phonons, permittivity and Born charges with their ground state (2 atoms, 432 k-points, 2,000-point k-mesh for the density and further k-points of its own for the field's response): 14 s on 4 vCPUs (AMD EPYC).", "pydefect, finite-size charge corrections, 28 runs: 2 to 3 s each on 4 vCPUs, summing to 58 s.", "Our DFT code, HSE06 single point of the perfect supercell for the step to the valence-band top (54 atoms, 1 k-point): 25 s on 16 vCPUs (Intel Xeon).", "Our DFT code, HSE06 single point with band edges for the step to the valence-band top (2 atoms, 576 k-points): 11 s on 16 vCPUs (Intel Xeon).", "Its runs, timed or not, include those on the perfect crystal, and the semilocal search for the defect's structures."]}}